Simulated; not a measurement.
{"formula": "CaAl2O4", "space_group": "P2_1/m", "property": "point defect", "of": {"defect": "Mg on Al's site", "site": ["Al", "2e", 0.3464, 0.25, 0.8712]}, "method": {"name": "HSE06 supercell at one k-point, with the atoms held where r²SCAN left them after a search in PBEsol, and corrected for its size", "program": "VASP 6.6.1, with our DFT code for the band gap and the permittivities, and pydefect 0.10.1 for the correction", "known_error": "Only two deep acceptors' levels were checked, which were 0.06 and 0.13 eV deeper than measured; it binds localised holes less deeply than our study in r²SCAN, by up to 2 eV in the widest gaps."}, "notes": ["Only the nearest neighbours are listed, so longer bonds may be left out.", "The remaining notes are on the crystal's structure and ground state.", "The gap in r²SCAN is typically 20 to 30% too narrow, by our tests."], "caution": "Some of these results are doubtful; see the notes after them.", "structure": {"cell": {"a": 5.559, "b": 3.762, "c": 7.052, "beta": 101.4}, "sites": [["Ca", "2e", 0.2312, 0.25, 0.4282], ["Al", "2e", 0.3464, 0.25, 0.8712], ["Al", "2e", 0.8442, 0.25, 0.8877], ["O", "2e", 0.0424, 0.25, 0.6969], ["O", "2e", 0.1433, 0.25, 0.0746], ["O", "2e", 0.5568, 0.25, 0.6934], ["O", "2e", 0.6421, 0.25, 0.0715]], "relaxed_in": "r²SCAN", "starting_structure": "a calculated one from the Materials Project"}, "values": {"host_band_gap_eV": 6.88, "stable_charges": [0, -1], "further_charges_may_be_stable": true, "transition_levels": [{"charges": "0/-1", "above_valence_band_eV": 0.68, "below_conduction_band_eV": 6.2}]}, "ground_state": {"method": "r²SCAN", "program": "our DFT code", "energy_above_hull_meV_per_atom": 0, "magnetic_order": "none"}, "notes_on_the_results": {"notes": ["Charges from +1 to −1 were calculated, in a supercell of 112 atoms whose images lie 11.0 Å apart. There, at one mean-value k-point, away from Γ, VASP relaxed seven defect structures with PBEsol, and then, with r²SCAN, the best at each charge that the defect held. A relaxation stops, often at its first step in the second functional, once it is predicted to gain under 4 meV more in the first or 8 meV in the second, and that gain is counted. One that runs out of steps may have up to 50 meV left. The size correction (after Kumagai and Oba) uses a static permittivity of 8.9 to 10.4 by axis. Of two sites it is on the one that is lowest at a charge of −1, by 0.10 eV in PBEsol. Its other charges were started only there, and on another site its levels may differ.", "VASP then ran HSE06 on two of the defect's structures and on the perfect cell, with the atoms held. Those are the states that were stable in r²SCAN or might become so, and the hybrid hasn't tested any other charge. The valence-band top is the perfect cell's highest level, moved by r²SCAN's step from its k-point to the true top, and the gap of 6.9 eV is HSE06's by our DFT code.", "As the Fermi level rises through the gap, the defect's charge goes from 0 to −1. (0/−1) lies 0.68 eV above the valence-band top and 6.20 eV below the conduction-band bottom. No positive state was found to be stable in the gap (but no starting structure put a second hole into the first one's distortion).", "Counting from the valence-band top, the study from r²SCAN's energies, in the same gap, has (0/−1) at 1.50 eV. That study's energy at a charge of 0 isn't plain r²SCAN's, whose self-interaction tends to spread a carrier. The trapped hole's energy is taken from its orbital, as calculated in the same structure without that carrier.", "At a charge of −1, it has 6 O at 2.01 to 2.10 Å, where Al had 6 O at 1.88 to 1.99 Å. At a charge of 0, with one unpaired electron and 68% of the atoms' spin on one O, it has 6 O at 1.94 to 2.28 Å, where Al had 6 O at 1.88 to 1.99 Å.", "With self-interaction taken out, the study in r²SCAN traps a hole 1.50 eV from the valence-band top, at a charge of 0. Methods can differ by half an eV or more on such a carrier, even on one structure.", "HSE06 often makes so wide a gap too narrow, by a few tenths of an eV or, in the widest, by over 2 eV, so levels may lie further from one edge or both than is given, and one just inside the true gap may be missed."]}, "run_times": {"this_property": ["Our DFT code, r²SCAN single point (14 atoms, 60 k-points): 4 s on 4 vCPUs (AMD EPYC).", "Our DFT code, HSE06 single point with band energies (14 atoms, 36 k-points, bands at 4 k-points): 27 s on 16 vCPUs (AMD EPYC).", "Our DFT code, r²SCAN single point with band energies (14 atoms, 128 k-points, bands at 4 k-points): 10 s on 4 vCPUs (AMD EPYC).", "Our DFT code, r²SCAN DFPT Γ-point phonons, permittivity and Born charges with their ground state (14 atoms, 60 k-points, further k-points of its own for the field's response): 17 s on 16 vCPUs (AMD EPYC).", "pydefect, finite-size charge corrections, 17 runs: 2 to 3 s each on 4 vCPUs, summing to 41 s.", "Its runs, timed or not, include those on the perfect crystal, and the semilocal search for the defect's structures."]}}